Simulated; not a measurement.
{"series": "Reduction of Ru(III) with only water's ligands, at a net charge of q, to Ru(II), with a proton for each electron", "what_changes": "the net charge q, by protons", "about": "These values are gathered from the members' own records, and the series may have further members that aren't given here. A pair of members is compared in the methods that have both. The methods disagree on it if two put it in opposite orders, each by more than any stated margin, and it's otherwise too close to tell if one is within that margin. Signs are counted likewise. A percentage is null where the mean size is within the margin. Agreement between methods doesn't show that they're right.", "quantities": [{"quantity": "standard potential against the hydrogen electrode, in V, with 12 outer waters", "methods_and_checks": ["Single points in def2-TZVPD and SMD water, with any CCSD(T) in a local approximation (DLPNO) and near its basis limit, on B3LYP-D4's structures and vibrations of the lowest forms that a learned potential proposed, at 25 °C. Any CCSD(T) has ωB97M-V's outer waters. All methods share their arrangements, which scatter by about 6 kJ/mol a solute, so small differences between members may be chance. Against 76 potentials that were measured, or follow from measured constants, ωB97M-V's values with 12 outer waters were 0.20 V off on average (34% of their mean size), with a mean error of +0.12. The other methods' average misses were: PBE0-D3(BJ) 0.19, r²SCAN-D4 0.31, CCSD(T) 0.08 (on 12). Between like-charged cases that differ only in the ion or the ligand, the 104 changes were off by 35% of their measured mean size, and 96% of the 83 of 0.2 V or more had the right sign. Within one oxidation state, the 46 changes were off by 14% of their measured mean size, and 100% of the 35 of 0.2 V or more had the right sign. The check of ωB97M-V, whose marks were 0.3 V, 50% and 85%, was passed."], "members": [{"member": "q = +2", "note": "[Ru(OH)(H₂O)₅]²⁺ + H⁺ + e⁻ ⇌ [Ru(H₂O)₆]²⁺. Its record lists a doubt.", "ωB97M-V": 0.29, "PBE0-D3(BJ)": 0.06, "r²SCAN-D4": -0.36}, {"member": "q = +1", "note": "[Ru(OH)₂(H₂O)₄]⁺ + H⁺ + e⁻ ⇌ [Ru(OH)(H₂O)₅]⁺.", "ωB97M-V": 0.01, "PBE0-D3(BJ)": -0.19, "r²SCAN-D4": -0.59}, {"member": "q = 0", "note": "[Ru(OH)₃(H₂O)₃] + H⁺ + e⁻ ⇌ [Ru(OH)₂(H₂O)₄].", "ωB97M-V": -0.07, "PBE0-D3(BJ)": -0.25, "r²SCAN-D4": -0.65}], "agreement": {"margin": 0.05, "all methods": {"on_each_member's_sign": {"agree": 1, "disagree": 1, "too_close_to_tell": 1}, "on_each_pair's_order": {"agree": 3, "disagree": 0}}, "PBE0-D3(BJ) against ωB97M-V": {"on_each_member's_sign": {"agree": 2, "disagree": 0, "too_close_to_tell": 1}, "on_each_pair's_order": {"agree": 3, "disagree": 0}, "mean_difference": -0.203, "mean_absolute_difference_as_percent_of_the_mean_size": 164.9, "mean_absolute_difference_in_changes_between_members_as_percent_of_their_mean_size": 13.9}, "r²SCAN-D4 against ωB97M-V": {"on_each_member's_sign": {"agree": 1, "disagree": 1, "too_close_to_tell": 1}, "on_each_pair's_order": {"agree": 3, "disagree": 0}, "mean_difference": -0.61, "mean_absolute_difference_as_percent_of_the_mean_size": 494.6, "mean_absolute_difference_in_changes_between_members_as_percent_of_their_mean_size": 19.4}}}, {"quantity": "standard potential against the hydrogen electrode, in V, with no outer waters", "methods_and_checks": ["Single points in def2-TZVPD and SMD water, with any CCSD(T) in a local approximation (DLPNO) and near its basis limit, on B3LYP-D4's structures and vibrations of the lowest forms that a learned potential proposed, at 25 °C. Each species' form was chosen by ωB97M-V, allowing for outer waters, and so needn't be its lowest without them, or in another method. Against 76 potentials that were measured, or follow from measured constants, ωB97M-V's values with no outer waters were 0.47 V off on average (83% of their mean size), with a mean error of +0.43. The other methods' average misses were: PBE0-D3(BJ) 0.36, r²SCAN-D4 0.27, LC-ωPBE-D3(BJ) 0.44, CCSD(T) 0.29 (on 12). Between like-charged cases that differ only in the ion or the ligand, the 104 changes were off by 29% of their measured mean size, and 99% of the 83 of 0.2 V or more had the right sign. Within one oxidation state, the 46 changes were off by 18% of their measured mean size, and 100% of the 35 of 0.2 V or more had the right sign. The check of ωB97M-V, whose marks were 0.3 V, 50% and 85%, was missed."], "members": [{"member": "q = +2", "note": "[Ru(OH)(H₂O)₅]²⁺ + H⁺ + e⁻ ⇌ [Ru(H₂O)₆]²⁺. Its record lists a doubt.", "ωB97M-V": 0.71, "PBE0-D3(BJ)": 0.47, "r²SCAN-D4": 0.07, "LC-ωPBE-D3(BJ)": 0.57}, {"member": "q = +1", "note": "[Ru(OH)₂(H₂O)₄]⁺ + H⁺ + e⁻ ⇌ [Ru(OH)(H₂O)₅]⁺.", "ωB97M-V": 0.12, "PBE0-D3(BJ)": -0.13, "r²SCAN-D4": -0.52, "LC-ωPBE-D3(BJ)": -0.03}, {"member": "q = 0", "note": "[Ru(OH)₃(H₂O)₃] + H⁺ + e⁻ ⇌ [Ru(OH)₂(H₂O)₄].", "ωB97M-V": -0.26, "PBE0-D3(BJ)": -0.49, "r²SCAN-D4": -0.8, "LC-ωPBE-D3(BJ)": -0.45}], "agreement": {"margin": 0.05, "all methods": {"on_each_member's_sign": {"agree": 2, "disagree": 1}, "on_each_pair's_order": {"agree": 3, "disagree": 0}}, "PBE0-D3(BJ) against ωB97M-V": {"on_each_member's_sign": {"agree": 2, "disagree": 1}, "on_each_pair's_order": {"agree": 3, "disagree": 0}, "mean_difference": -0.24, "mean_absolute_difference_as_percent_of_the_mean_size": 66.1, "mean_absolute_difference_in_changes_between_members_as_percent_of_their_mean_size": 2.1}, "r²SCAN-D4 against ωB97M-V": {"on_each_member's_sign": {"agree": 2, "disagree": 1}, "on_each_pair's_order": {"agree": 3, "disagree": 0}, "mean_difference": -0.607, "mean_absolute_difference_as_percent_of_the_mean_size": 167.0, "mean_absolute_difference_in_changes_between_members_as_percent_of_their_mean_size": 10.3}, "LC-ωPBE-D3(BJ) against ωB97M-V": {"on_each_member's_sign": {"agree": 2, "disagree": 0, "too_close_to_tell": 1}, "on_each_pair's_order": {"agree": 3, "disagree": 0}, "mean_difference": -0.16, "mean_absolute_difference_as_percent_of_the_mean_size": 44.0, "mean_absolute_difference_in_changes_between_members_as_percent_of_their_mean_size": 5.2}}}]}